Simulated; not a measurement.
{"material": "amorphous SiO₂/largely crystalline HfO₂ with an oxide layer of 50% Al and 50% Mg", "family": "dipole layers between amorphous silica and largely crystalline hafnia", "design": {"dopant": "Al", "codopant": "Mg", "share": 50}, "added_cations_1e14_per_cm2": {"Al": 3.63, "Mg": 3.63}, "method": "Learned potentials made this structure. NEP89 quenched the two films, and PET-MAD relaxed them, and then, with every mass set to 25 u, melted the middle of the stack at 5000 K, held it at 3200 K for 4.5 ps, cooled it to 1400 K in 9 ps and then to 100 K, and relaxed it. r²SCAN at 500 eV (PAW, Γ point, dipole correction) then relaxed it for up to 12 steps, towards 0.12 eV/Å. Atoms tagged 0 stayed where the potentials put them, and those tagged 2 moved as one body. The undoped stacks' and crystalline oxides' values were calculated beforehand in the DFT code, with the same PAW files. A threshold shift is the vacuum step of a blank, which is the same stack with a layer of HfO₂, less this stack's.", "check_against_measurements": "This method missed its check: for six elements, differences between mean shifts were 0.32 V off, where 0.25 was allowed and predicting no change gives 0.44. That supports a large change's direction, and not its size. The other quantities are unchecked. Measured with Al alone, in other stacks: +40 mV for each 10¹⁴/cm² (Suarez-Segovia et al., IEEE Electron Device Letters), and +0.12 V for 0.56 nm of its oxide (Zheng et al., IEEE Transactions on Electron Devices, 2022).", "limits": "There is no silicon channel, gate metal or fixed charge, and the layer was put at the interface by hand. The potentials have no explicit long-range electrostatics. PET-MAD's energies favour large dipoles more than r²SCAN's do, so it probably exaggerates differences between layers. The slab's free faces can set its gap. The melt's height is fixed by an assumed volume for each oxide, which the added thickness mostly repeats.", "note": "This is one small glass. Its step scatters from glass to glass by 0.6 to 1.2 V, depending on the layer, so only the mean of many is a prediction. A state's shares are as the DFT code divides it among the atoms, and another division would give other shares.", "zero_of_the_shifts": "The blank only adds HfO₂ to HfO₂, which should shift nothing, yet its vacuum step lies 0.26 ± 0.05 V from that of the stack with no layer, for an unknown cause. So the zero of these shifts is unsure by about that much, and those from the blank were mostly more negative than the measured ones.", "threshold_shift_of_all_cells_V": {"mean": -0.264, "standard_error": 0.083, "cells": 128, "mean_from_the_stack_with_no_layer": 0.0}, "r2SCAN": {"vacuum_step_hafnia_less_silica_eV": -0.704, "slab_gap_eV": 4.266, "highest_filled_state_shares": {"O": 0.93, "Si": 0.0, "Hf": 0.06, "Mg": 0.0, "Al": 0.0}, "lowest_empty_state_shares": {"O": 0.4, "Si": 0.0, "Hf": 0.6, "Mg": 0.0, "Al": 0.0}, "threshold_shift_V": -0.247, "largest_force_left_eV_per_angstrom": 0.066, "dopants": {"Al": {"effective_coordination_number": 4.28, "oxygen_bond_angstrom": 1.812, "share_of_its_oxygens_on_Si": 0.5, "share_of_its_oxygens_on_Hf": 0.44}, "Mg": {"effective_coordination_number": 4.16, "oxygen_bond_angstrom": 1.995, "share_of_its_oxygens_on_Si": 0.5, "share_of_its_oxygens_on_Hf": 0.56}}, "Si_O_Si_bridges": 40, "oxygens_on_one_Si": 16, "O_O_bonds": 0}, "structure_from_the_learned_potentials": {"cell_angstrom": [10.5, 10.5, 28.0], "elements": "O O O O Si O O Si O O O Si O O Si O O Si O O O O O O O O O O Si O Si O Si O O Si O Si O O O O Si O Si O O Si O O Si Si Si O O Si O O O O O Si Si O Si Si O Si Si Si O O O O O O O O O O Hf Hf Hf Hf Hf O Hf O O Hf Hf O O O O O O O O Hf O O O Hf Hf O Hf O O Hf Hf O Hf O O Hf O O O O O O Hf O O Hf Hf Hf O O Hf Hf Hf O Hf O O O O O O O O O Mg Mg Mg O O Al Mg O Al Al O O O O O Al O O", "tags": "010000101011000010001100101101100111011101101010101010001111111000110110212121212221211122121222221122121221111222212111122112112111222211111221111111111111111111", "positions_angstrom": [[1.927, 1.31, 7.584], [9.641, 8.276, 12.751], [3.949, 4.829, 5.812], [0.362, 1.265, 5.463], [1.901, 1.433, 5.951], [4.692, 8.739, 5.328], [7.691, 7.376, 14.107], [2.369, 4.428, 5.942], [1.478, 0.289, 9.797], [0.579, 6.617, 7.386], [2.719, 4.613, 11.002], [7.261, 6.101, 10.868], [9.398, 4.539, 7.163], [5.057, 4.369, 8.013], [8.849, 8.543, 6.008], [2.846, 0.21, 5.436], [7.974, 5.433, 16.606], [0.757, 1.27, 8.7], [10.086, 7.746, 5.287], [2.122, 8.178, 5.807], [6.555, 1.116, 11.342], [1.167, 6.773, 11.536], [7.41, 8.107, 5.375], [7.438, 3.297, 8.389], [4.75, 2.795, 12.351], [5.612, 6.641, 6.622], [4.752, 8.041, 9.608], [3.8, 0.662, 11.197], [5.364, 5.053, 6.582], [0.439, 4.24, 11.9], [5.054, 1.748, 11.142], [6.166, 9.104, 7.446], [8.04, 3.655, 6.912], [1.787, 1.989, 11.892], [0.376, 5.194, 9.511], [8.759, 8.376, 9.205], [9.86, 1.13, 7.895], [9.236, 2.193, 14.005], [5.513, 0.002, 9.363], [0.27, 2.449, 9.818], [2.357, 2.89, 5.389], [8.017, 9.784, 9.688], [8.968, 6.854, 13.229], [6.804, 4.389, 6.101], [0.288, 2.665, 11.432], [1.598, 4.3, 7.398], [3.801, 8.08, 12.124], [5.981, 8.136, 6.139], [6.214, 9.111, 11.517], [1.528, 5.65, 5.188], [4.971, 0.072, 15.392], [9.491, 1.085, 6.308], [6.072, 3.762, 9.134], [8.904, 10.156, 5.856], [3.611, 9.394, 7.634], [0.962, 7.053, 5.869], [8.425, 5.923, 12.003], [10.177, 8.443, 9.922], [7.827, 7.121, 9.735], [1.566, 9.663, 12.055], [6.744, 4.707, 10.261], [6.693, 10.241, 10.472], [5.091, 7.959, 11.221], [8.875, 8.168, 7.582], [4.966, 9.235, 8.525], [0.256, 5.11, 7.901], [5.902, 6.613, 11.58], [1.263, 5.325, 10.88], [3.306, 9.262, 6.035], [2.192, 0.424, 11.258], [5.124, 2.64, 9.797], [8.444, 2.309, 6.088], [2.477, 6.553, 22.75], [2.514, 0.197, 19.104], [2.473, 1.304, 22.753], [4.294, 0.224, 17.011], [5.974, 8.994, 22.809], [8.013, 3.199, 14.399], [4.222, 1.344, 20.799], [5.487, 1.454, 14.939], [9.475, 5.182, 21.279], [4.225, 2.597, 22.383], [0.726, 7.846, 22.381], [9.346, 3.899, 16.426], [7.724, 7.846, 22.38], [0.375, 3.3, 17.662], [0.402, 6.612, 18.702], [9.592, 0.479, 19.113], [7.724, 1.346, 20.798], [0.725, 2.596, 22.382], [0.914, 1.612, 18.638], [2.475, 8.994, 22.812], [1.011, 8.466, 18.218], [0.726, 4.068, 20.993], [0.721, 1.345, 20.797], [2.475, 3.745, 22.81], [9.473, 6.55, 22.751], [7.722, 6.596, 20.796], [0.808, 0.33, 17.09], [2.429, 9.513, 17.246], [5.973, 6.553, 22.751], [9.475, 3.742, 22.804], [3.883, 8.248, 17.953], [2.477, 10.432, 21.284], [9.687, 9.451, 17.507], [5.974, 1.304, 22.753], [5.974, 5.182, 21.28], [8.421, 2.475, 17.294], [9.367, 5.339, 19.163], [7.553, 6.396, 18.611], [4.314, 1.559, 18.713], [7.724, 9.319, 20.993], [5.975, 10.433, 21.283], [9.475, 8.99, 22.804], [5.975, 3.744, 22.808], [7.58, 1.326, 18.629], [4.222, 6.594, 20.794], [6.012, 6.968, 17.068], [2.839, 4.077, 13.926], [3.614, 5.292, 16.783], [5.905, 5.277, 19.157], [4.224, 4.067, 20.994], [4.224, 7.844, 22.381], [7.745, 10.099, 17.516], [4.562, 6.984, 14.714], [7.725, 2.597, 22.382], [5.851, 9.085, 17.721], [6.509, 6.252, 15.312], [4.225, 9.317, 20.994], [2.368, 5.655, 19.08], [3.151, 8.124, 14.003], [4.301, 6.323, 18.459], [9.476, 10.432, 21.281], [0.728, 9.318, 20.994], [2.475, 5.182, 21.281], [7.724, 4.069, 20.992], [5.85, 0.078, 19.178], [6.342, 7.915, 19.193], [5.962, 2.523, 18.502], [9.132, 7.778, 18.482], [9.066, 0.682, 14.456], [9.475, 1.3, 22.754], [0.724, 6.593, 20.796], [0.525, 5.857, 16.795], [8.653, 9.339, 14.402], [0.918, 4.71, 13.905], [2.066, 4.345, 17.561], [9.758, 8.426, 15.786], [2.038, 6.359, 14.479], [0.576, 7.119, 15.463], [6.086, 2.986, 14.116], [3.704, 9.942, 14.608], [3.692, 5.334, 14.973], [0.424, 8.37, 11.48], [9.616, 2.11, 12.356], [10.005, 6.101, 14.227], [2.72, 2.702, 18.441], [5.444, 4.691, 14.75], [1.828, 8.47, 15.641], [3.147, 3.523, 12.327], [10.422, 3.146, 14.768], [6.044, 9.38, 15.662]]}, "structure_after_r2SCAN": {"cell_angstrom": [10.5, 10.5, 28.0], "elements": "O O O O Si O O Si O O O Si O O Si O O Si O O O O O O O O O O Si O Si O Si O O Si O Si O O O O Si O Si O O Si O O Si Si Si O O Si O O O O O Si Si O Si Si O Si Si Si O O O O O O O O O O Hf Hf Hf Hf Hf O Hf O O Hf Hf O O O O O O O O Hf O O O Hf Hf O Hf O O Hf Hf O Hf O O Hf O O O O O O Hf O O Hf Hf Hf O O Hf Hf Hf O Hf O O O O O O O O O Mg Mg Mg O O Al Mg O Al Al O O O O O Al O O", "tags": "010000101011000010001100101101100111011101101010101010001111111000110110212121212221211122121222221122121221111222212111122112112111222211111221111111111111111111", "positions_angstrom": [[1.927, 1.31, 7.584], [9.459, 8.206, 12.639], [3.949, 4.829, 5.812], [0.362, 1.265, 5.463], [1.901, 1.433, 5.951], [4.692, 8.739, 5.328], [7.402, 7.324, 13.844], [2.369, 4.428, 5.942], [1.38, 0.239, 9.792], [0.579, 6.617, 7.386], [2.61, 4.561, 10.983], [7.14, 6.05, 10.766], [9.398, 4.539, 7.163], [5.057, 4.369, 8.013], [8.849, 8.543, 6.008], [2.846, 0.21, 5.436], [7.561, 5.372, 16.335], [0.757, 1.27, 8.7], [10.086, 7.746, 5.287], [2.122, 8.178, 5.807], [6.444, 1.085, 11.377], [1.091, 6.746, 11.557], [7.41, 8.107, 5.375], [7.438, 3.297, 8.389], [4.583, 2.776, 12.247], [5.612, 6.641, 6.622], [4.778, 7.997, 9.539], [3.685, 0.61, 11.154], [5.364, 5.053, 6.582], [0.317, 4.193, 11.855], [4.942, 1.698, 11.092], [6.166, 9.104, 7.446], [8.04, 3.655, 6.912], [1.648, 1.915, 11.879], [0.316, 5.208, 9.504], [8.663, 8.335, 9.189], [9.86, 1.13, 7.895], [8.948, 2.111, 13.811], [5.471, -0.01, 9.384], [0.286, 2.48, 9.756], [2.357, 2.89, 5.389], [7.946, 9.734, 9.738], [8.74, 6.796, 13.084], [6.804, 4.389, 6.101], [0.176, 2.628, 11.369], [1.598, 4.3, 7.398], [3.638, 8.024, 11.919], [5.981, 8.136, 6.139], [6.111, 9.072, 11.537], [1.528, 5.65, 5.188], [4.544, -0.056, 15.089], [9.491, 1.085, 6.308], [6.034, 3.687, 9.107], [8.904, 10.156, 5.856], [3.611, 9.394, 7.634], [0.962, 7.053, 5.869], [8.34, 5.848, 11.835], [10.091, 8.359, 9.876], [7.688, 7.077, 9.626], [1.437, 9.576, 12.023], [6.629, 4.629, 10.256], [6.624, 10.211, 10.518], [5.008, 7.913, 11.164], [8.875, 8.168, 7.582], [4.966, 9.235, 8.525], [0.256, 5.11, 7.901], [5.808, 6.566, 11.523], [1.174, 5.296, 10.886], [3.306, 9.262, 6.035], [2.085, 0.355, 11.259], [5.084, 2.541, 9.717], [8.444, 2.309, 6.088], [1.969, 6.413, 22.455], [2.023, 0.06, 18.803], [1.964, 1.164, 22.458], [3.824, 0.104, 16.685], [5.466, 8.853, 22.514], [7.717, 3.119, 14.178], [3.714, 1.203, 20.504], [5.108, 1.322, 14.663], [8.967, 5.042, 20.984], [3.717, 2.456, 22.088], [0.218, 7.705, 22.086], [8.92, 3.828, 16.22], [7.215, 7.706, 22.086], [-0.071, 3.214, 17.458], [-0.077, 6.482, 18.439], [9.095, 0.351, 18.834], [7.216, 1.206, 20.503], [0.217, 2.455, 22.087], [0.429, 1.493, 18.361], [1.967, 8.853, 22.518], [0.549, 8.312, 17.888], [0.218, 3.927, 20.698], [0.213, 1.204, 20.502], [1.967, 3.604, 22.516], [8.965, 6.41, 22.456], [7.214, 6.455, 20.501], [0.301, 0.22, 16.818], [1.944, 9.422, 16.943], [5.465, 6.412, 22.456], [8.967, 3.601, 22.509], [3.392, 8.142, 17.592], [1.969, 10.292, 20.989], [9.208, 9.321, 17.281], [5.466, 1.163, 22.458], [5.466, 5.042, 20.985], [7.967, 2.399, 17.058], [8.872, 5.198, 18.852], [7.068, 6.276, 18.334], [3.831, 1.414, 18.417], [7.216, 9.178, 20.698], [5.467, 10.292, 20.988], [8.967, 8.85, 22.509], [5.467, 3.604, 22.513], [7.093, 1.201, 18.333], [3.714, 6.453, 20.499], [5.627, 6.909, 16.793], [2.554, 3.937, 13.868], [3.232, 5.205, 16.601], [5.448, 5.131, 18.866], [3.716, 3.926, 20.698], [3.716, 7.704, 22.086], [7.264, 9.974, 17.227], [4.19, 6.912, 14.456], [7.217, 2.456, 22.086], [5.361, 8.962, 17.432], [6.136, 6.243, 15.034], [3.717, 9.176, 20.699], [1.891, 5.552, 18.826], [2.746, 8.005, 13.71], [3.867, 6.274, 18.26], [8.968, 10.291, 20.986], [0.22, 9.178, 20.699], [1.967, 5.041, 20.986], [7.216, 3.928, 20.697], [5.359, -0.062, 18.889], [5.686, 7.73, 18.941], [5.468, 2.372, 18.17], [8.646, 7.673, 18.285], [8.718, 0.595, 14.202], [8.967, 1.159, 22.459], [0.216, 6.452, 20.501], [0.112, 5.723, 16.556], [8.293, 9.26, 14.169], [0.642, 4.587, 13.865], [1.656, 4.238, 17.322], [9.329, 8.3, 15.576], [1.72, 6.238, 14.353], [0.208, 7.033, 15.271], [5.79, 2.911, 14.017], [3.308, 9.836, 14.253], [3.362, 5.271, 14.823], [0.281, 8.308, 11.436], [9.44, 2.058, 12.184], [9.705, 5.989, 14.084], [2.249, 2.556, 18.149], [5.124, 4.633, 14.582], [1.374, 8.441, 15.289], [2.961, 3.429, 12.289], [10.104, 3.032, 14.625], [5.597, 9.236, 15.374]]}, "run_times": ["melt and quench of 2 cells with the learned potential PET-MAD, 64 runs (162 atoms): 2,383 to 5,736 s each on 4 vCPUs (AMD EPYC, Intel Xeon).", "r²SCAN relaxation, 128 runs (162 atoms): 90 to 1,083 s each on 16 vCPUs (AMD EPYC, Intel Xeon).", "HSE06 single point, 4 runs (162 atoms): 473 to 665 s each on 16 vCPUs (AMD EPYC, Intel Xeon)."]}